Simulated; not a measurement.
{"formula": "K2Ge3Te5", "space_group": "C2/m", "property": "electric field gradients and quadrupole couplings", "method": {"name": "r²SCAN+rVV10", "program": "dft", "known_error": "In our tests on 74 crystals, 83 quadrupole couplings of various elements lay typically 10% from the measured ones, and within 25% four times in five, though small ones can be far off."}, "notes": ["The gradients are for atoms at rest. Vzz is the tensor's principal value of largest size. A coupling is the size of eQVzz/h, for the isotope's tabulated quadrupole moment Q (Stone, IAEA, INDC(NDS)-0833, 2021). A site's number counts its element's sites in the structure's order.", "Spin–orbit coupling is left out, which can move the gradients at and beside Te. In our tests it moved some heavy elements' by next to nothing, and Bi's in Bi₂Se₃ by over half."], "caution": "Some of these results are doubtful; see the notes after them.", "structure": {"cell": {"a": 16.181, "b": 4.276, "c": 11.23, "beta": 121.2}, "sites": [["K", "4i", 0.1748, 0, 0.748], ["Ge", "2a", 0, 0, 0], ["Ge", "4i", 0.4415, 0, 0.688], ["Te", "2d", 0, 0.5, 0.5], ["Te", "4i", 0.1598, 0, 0.2975], ["Te", "4i", 0.4, 0, 0.0616]], "relaxed_in": "r²SCAN+rVV10", "starting_structure": "a calculated one from the Alexandria database"}, "values": {"sites": {"K": {"Vzz_1e21_V_per_m2": -0.84, "asymmetry": 0.73, "Vzz_axis": "towards a neighbouring Te", "isotope": "39K", "quadrupole_coupling_size_MHz": 1.23, "highest_NQR_line_MHz": 0.667}, "Ge1": {"Vzz_1e21_V_per_m2": -0.77, "asymmetry": 0.84, "isotope": "73Ge", "quadrupole_coupling_size_MHz": 3.65, "highest_NQR_line_MHz": 0.572}, "Ge2": {"Vzz_1e21_V_per_m2": -5.97, "asymmetry": 0.2, "isotope": "73Ge", "quadrupole_coupling_size_MHz": 28.3, "highest_NQR_line_MHz": 4.7}, "Te1": {"Vzz_1e21_V_per_m2": 82.5, "asymmetry": 0.05}, "Te2": {"Vzz_1e21_V_per_m2": 28.1, "asymmetry": 0.98}, "Te3": {"Vzz_1e21_V_per_m2": 25.6, "asymmetry": 0.08}}}, "ground_state": {"method": "r²SCAN+rVV10", "program": "dft", "energy_above_hull_meV_per_atom": 45, "magnetic_order": "none"}, "notes_on_the_results": {"notes": ["Where the asymmetry is near 1, Vzz's sign and axis say little.", "The remaining notes are on the crystal's structure and ground state.", "In r²SCAN+rVV10, a gap as narrow as this crystal's is often half the real one, or less."]}, "run_times": {"this_property": ["r²SCAN+rVV10 single point with electric field gradients (10 atoms, 135 k-points): 14 s on 16 vCPUs (Intel Xeon)."]}}